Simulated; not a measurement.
{"formula": "KCl", "space_group": "Fm-3m", "property": "the optical frequencies, with the atoms that move in each", "method": {"name": "lattice dynamics at Γ, starting from the crystal as relaxed in PBE+D3", "program": "our DFT code", "run_in": "PBE+D3", "as_run": ["Our DFT code calculated the vibrations at Γ by perturbation theory in PBE+D3, for the relaxed crystal."], "in_general": "The harmonic frequencies at the zone centre of the primitive cell are calculated in the ground state's own method and magnetic order, for a metal or an insulator. They leave out the longitudinal shift, anharmonicity and the rest of the zone, so they can't show that a crystal is stable. Against 15 or more crystals' measurements, r²SCAN's and HSE06's highest frequency was typically 2 or 3% off, more if soft. Our DFT code gives the force constants, or VASP the forces on displaced atoms, from which our own scripts take them. The scripts impose the crystal's symmetry and the acoustic sum rule, and find the modes."}, "notes": ["Our DFT code calculated the vibrations at Γ by perturbation theory in PBE+D3, for the relaxed crystal."], "structure": {"cell": {"a": 6.264}, "sites": [["K", "4a", 0, 0, 0], ["Cl", "4b", 0.5, 0.5, 0.5]], "relaxed_in": "PBE+D3", "starting_structure": "a measured one from the Crystallography Open Database"}, "values": {"lowest_optical_vibration_at_Γ_in_cm⁻¹": 144, "highest_vibration_at_Γ_without_the_longitudinal_shift_in_cm⁻¹": 144}, "notes_on_the_results": {"notes": ["Optical vibrations at Γ in cm⁻¹: 144 (×3). Its kinetic energy is 52% Cl and 48% K. In a polar crystal these are the transverse frequencies.", "Each element's frequency in cm⁻¹, if one of its atoms moved in every primitive cell, all in step, with the other atoms held, as a root mean square over sites and directions: K 99 and Cl 104. The root mean square of all the frequencies at Γ, with the three acoustic ones as zero, is 102 cm⁻¹."]}, "run_times": {"this_calculation": ["Our DFT code, PBE+D3 DFPT Γ-point phonons with their ground state (2 atoms, 5×5×5 k-mesh): 4 s on 4 vCPUs (Intel Xeon)."]}}